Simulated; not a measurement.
{"formula": "Sr6Cr2RuO12", "space_group": "P-1", "property": "band gap and magnetic moments under pressure", "method": {"name": "r²SCAN+U (U = 1 eV on Cr), from cells of slightly less and more volume with the shape and atoms relaxed, at 0 K", "program": "dft", "known_error": "In our tests of r²SCAN on nine mostly stiff crystals without moments, the gap's dE/d ln V was on average 1.0 eV from the measured one and its dE/dP 7 meV per GPa, though a soft crystal's error per GPa can be many times that, and those tests say nothing of a magnet's slopes."}, "notes": ["The remaining notes are on the crystal's structure and ground state.", "r²SCAN+U can choose the wrong magnetic order, or give one to a crystal that really has none.", "With a U, an order of the d orbitals can distort a crystal far more than it really does."], "caution": "Some of these results are doubtful; see the notes after them.", "structure": {"cell": {"a": 5.44, "b": 6.847, "c": 8.564, "alpha": 112.11, "beta": 107.66, "gamma": 90.34}, "sites": [["Sr", "2i", 0.1168, 0.7134, 0.2432], ["Sr", "2i", 0.2139, 0.2904, 0.4359], ["Sr", "2i", 0.4521, 0.7078, 0.9033], ["Cr", "2i", 0.3363, 0.9993, 0.6634], ["Ru", "1a", 0, 0, 0], ["O", "1b", 0, 0, 0.5], ["O", "1f", 0.5, 0, 0.5], ["O", "2i", 0.0522, 0.3176, 0.1057], ["O", "2i", 0.1731, 0.0003, 0.8347], ["O", "2i", 0.28, 0.6843, 0.5631], ["O", "2i", 0.328, 0.0004, 0.1685], ["O", "2i", 0.3859, 0.316, 0.7736]], "relaxed_in": "r²SCAN+U (U = 1 eV on Cr)", "starting_structure": "a guess, made by putting other elements into another crystal's structure, and relaxing or resizing it with learned potentials"}, "values": {"gap_slope_with_pressure_meV_per_GPa": 2.5, "gap_slope_with_log_volume_eV": -0.34, "least_direct_gap_slope_with_log_volume_eV": null, "log_moment_slope_with_log_volume": 0.47, "hydrostatic_bulk_modulus_GPa": 136}, "ground_state": {"method": "r²SCAN+U", "program": "dft", "energy_above_hull_meV_per_atom": 6, "band_gap_eV": 0.16, "magnetic_order": "ferrimagnetic", "kind_of_order_is_decided_in_this_method": false}, "notes_on_the_results": {"notes": ["With 1% less and more volume (steps of 0.01 in ln V), and the shape and atoms relaxed, in the same magnetic order, the pressure changes by +1.39 and −1.32 GPa, which is a bulk modulus of 136 GPa. Each 1% of volume changes a by 0.33%, b by 0.33% and c by 0.33%, and the angles too.", "The r²SCAN+U gap changes by +3 meV when squeezed and by −3 meV when stretched, so dE/d ln V is −0.34 eV and dE/dP is 2.5 meV per GPa.", "The least direct gap is given no slope, since the cell folds the bands of a smaller one.", "The integral of the spin density's size, which is 0.39 μB per atom, changes by −0.48% when squeezed and by +0.47% when stretched, so d ln m/d ln V is 0.47. The net moment doesn't change.", "A slope of under 1 eV in the volume is within the method's error, so even its sign is unsure.", "The remaining notes are on the crystal's structure and ground state.", "The crystal's relaxation began in space group C2/m with 21 atoms in the primitive cell, and didn't keep that symmetry.", "The magnetic order is undecided, since the lowest states are too close to rank with confidence.", "The crystal has moments on Ru, which has no U, and in our tests on such compounds so narrow a gap in r²SCAN+U was typically a seventh of HSE06's.", "The ground state leaves out spin–orbit coupling, which is strong on Ru, and can change or remove the moments, and with them the order and any gap."]}, "run_times": {"this_property": ["r²SCAN+U relaxation in a fixed cell, 9 runs (21 atoms, 180 k-points, spin-polarised): from 44 s (1 step) to 2.8 min (5 steps) on 16 vCPUs, summing to 16 min.", "r²SCAN+U single point with band energies, 3 runs (21 atoms, 180 k-points, spin-polarised): from 65 s to 76 s (both of those: bands at 249 k-points) on 16 vCPUs (AMD EPYC), summing to 3.5 min.", "Together these used 5.3 vCPU-hours."]}}